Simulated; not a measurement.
{"formula": "AgMg2AlS4", "space_group": "I-42m", "property": "lattice thermal conductivity", "of": {"temperature_K": 600}, "method": {"name": "the phonons' Boltzmann equation with three-phonon, four-phonon and isotope scattering, and wave-like tunnelling between branches, on forces from r²SCAN", "program": "The DFT code, phono3py 4.13 and FourPhonon 1.3, with our own scripts for the force constants", "known_error": "In our test of r²SCAN near 300 K on 7 crystals with such strongly damped phonons, it was typically a factor of 1.4 from the measured value, and mostly too low."}, "notes": ["The crystal is taken as perfectly ordered, and any mixing of its elements on one kind of site, as in a solid solution, would usually lower the conductivity, and greatly if their masses differ widely.", "The conductivity is a mean over directions, for the perfect lattice as it is at 0 K, whether or not that survives to this temperature.", "The force constants were fitted to the forces in 140 randomly displaced supercells, with Born charges found by perturbation theory with r²SCAN.", "The strongest bonds set the cubic forces' share, which says little of a loosely held atom.", "The carriers' medians are weighted by the heat that each mode carries, and that of the free path needn't be the product of the other two. These medians follow whichever modes still carry the heat, so more scattering can raise them.", "Branches are counted from the lowest at each wavevector.", "The phonons' mesh has 1,210 wavevectors, and a listed mode's share of the heat is that of all its equivalent wavevectors together. The modes nearest Γ also stand for the longer waves that the mesh misses, so their shares, and those of the lowest frequencies, depend on the mesh. The four-phonon rates are sampled at random, so the lifetime and share of a mode that is scattered mostly that way can be far off.", "Tunnelling between branches is in the conductivity, and is left out of the shares of the heat and of the medians.", "The grains' walls are taken to scatter every phonon. The values by axis within one grain have the bulk crystal's tunnelling.", "Wavevectors q are in the reciprocal axes of the conventional cell.", "The remaining notes are on the crystal's structure and ground state.", "r²SCAN puts Cu's and Ag's filled d levels too high, so such a compound's gap is typically 0.6 to 1.1 eV too narrow, and can close."], "caution": "Some of these results are doubtful; see the notes after them.", "values": {"conductivity_W_per_m_K": 1.7, "conductivity_by_axis_W_per_m_K": {"a": 1.6, "b": 1.6, "c": 1.8}, "isotopically_pure_conductivity_W_per_m_K": 1.7, "conductivity_in_100_nm_grains_W_per_m_K": 1.3, "conductivity_by_axis_within_one_100_nm_grain_W_per_m_K": {"a": 1.3, "b": 1.3, "c": 1.4}, "frequency_below_which_heat_is_carried_in_100_nm_grains_cm-1": {"50%": 90, "90%": 229}, "percent_of_heat_by_the_lowest_three_branches_in_100_nm_grains": 39, "lattice_thermal_diffusivity_mm2_per_s": 0.91, "isochoric_heat_capacity_MJ_per_m3_K": 1.82, "heat_carriers": {"median_free_path_nm": 6.2, "median_speed_km_per_s": 2.3, "median_lifetime_ps": 3.5, "percent_of_heat_capacity_that_carries_half_the_heat": 1.1}, "frequency_below_which_heat_is_carried_cm-1": {"50%": 42, "90%": 174}, "percent_of_heat_by_frequency_cm-1": {"0 to 50": 52, "50 to 100": 15, "100 to 150": 17, "150 to 200": 8, "200 to 250": 2, "250 to 300": 3, "over 300": 4}, "percent_of_heat_by_branch": {"1": 27, "2": 20, "3": 6, "4": 7, "5": 6, "6": 9, "7 to 24": 25}, "modes_that_carry_the_most_heat": [{"branch": 1, "at": "q = (1/11, 0, 0)", "equivalent_wavevectors": 4, "frequency_cm-1": 15, "speed_km_per_s": 2.8, "lifetime_ps": 81, "percent_of_heat": 5.9}, {"branch": 2, "at": "q = (1/11, 0, 0)", "equivalent_wavevectors": 4, "frequency_cm-1": 16, "speed_km_per_s": 2.9, "lifetime_ps": 58, "percent_of_heat": 4.7}, {"branch": 1, "at": "q = (1/11, 0, 1/5)", "equivalent_wavevectors": 8, "frequency_cm-1": 16, "speed_km_per_s": 2.0, "lifetime_ps": 53, "percent_of_heat": 3.9}, {"branch": 2, "at": "q = (1/11, 0, 1/5)", "equivalent_wavevectors": 8, "frequency_cm-1": 27, "speed_km_per_s": 2.8, "lifetime_ps": 22, "percent_of_heat": 3.2}, {"branch": 2, "at": "q = (1/11, 1/11, 1/5)", "equivalent_wavevectors": 8, "frequency_cm-1": 24, "speed_km_per_s": 2.3, "lifetime_ps": 31, "percent_of_heat": 2.7}, {"branch": 2, "at": "q = (0, 0, 1/5)", "equivalent_wavevectors": 2, "frequency_cm-1": 19, "speed_km_per_s": 2.9, "lifetime_ps": 52, "percent_of_heat": 2.5}, {"branch": 1, "at": "q = (0, 0, 1/5)", "equivalent_wavevectors": 2, "frequency_cm-1": 19, "speed_km_per_s": 2.9, "lifetime_ps": 52, "percent_of_heat": 2.5}, {"branch": 3, "at": "q = (1/11, 0, 0)", "equivalent_wavevectors": 4, "frequency_cm-1": 27, "speed_km_per_s": 4.8, "lifetime_ps": 11, "percent_of_heat": 2.4}], "heat_capacity_weighted_anharmonic_linewidth_percent_of_frequency": 5.3, "that_linewidth_without_four_phonon_scattering_percent": 3.4, "cubic_forces_at_classical_thermal_displacements_percent_of_harmonic": 29, "four_phonon_percent_of_heat_carrying_phonons_scattering": 36, "tunnelling_percent_of_conductivity": 16}, "structure": {"cell": {"a": 5.718, "c": 10.754}, "sites": [["Ag", "2a", 0, 0, 0], ["Mg", "4d", 0, 0.5, 0.25], ["Al", "2b", 0, 0, 0.5], ["S", "8i", 0.2264, 0.2264, 0.3772]], "relaxed_in": "r²SCAN", "starting_structure": "a calculated one, made by putting other elements into a structure from the Materials Project or the Crystallography Open Database and relaxing it with the learned potential PET-OMat"}, "ground_state": {"method": "r²SCAN", "program": "dft", "energy_above_hull_meV_per_atom": 9, "magnetic_order": "none"}, "notes_on_the_results": {"notes": ["The conductivity would be 56% higher without four-phonon scattering, and unchanged in the relaxation-time approximation.", "Our own correction for the longest sound waves, which phono3py's mesh samples poorly, gives 11% of the conductivity.", "Tunnelling isn't calculated again for the mean values without four-phonon scattering, with one isotope of each element and in grains, but is held at 0.26 W/(m K).", "By the fitted force constants, the lowest optical mode at Γ is 64 cm⁻¹, moving the atoms mostly perpendicular to c, with 50% of its kinetic energy on Ag, 29% on S and 20% on Mg; and the lowest mode of the waves that double the cell, at q = (1/2, 0, 1/2), is 44 cm⁻¹, moving the atoms mostly along c, with 88% of its kinetic energy on Ag.", "At 600 K its phonons are strongly damped. Heat then also shifts their frequencies, which is left out, and can change the value by a third or more.", "A separate calculation of its harmonic spectrum, by frozen waves, found no imaginary mode at its own wavevectors."]}, "run_times": {"this_property": ["Drawing of randomly displaced supercells: 1 s on 4 vCPUs (AMD EPYC).", "r²SCAN single point, 54 runs: from 7 s (40 atoms, 9 k-points) to 18 s (40 atoms, 12 k-points) on 16 vCPUs, summing to 9.5 min.", "r²SCAN single point, 90 runs: from 9 s (24 atoms, 9 k-points) to 38 s (32 atoms, 12 k-points) on 4 vCPUs, summing to 26 min.", "r²SCAN DFPT permittivity and Born charges with their ground state (8 atoms, 75 k-points, further k-points of its own for the field's response): 29 s on 4 vCPUs (Intel Xeon Platinum 8259CL).", "phono3py and FourPhonon, phonon Boltzmann transport with three-phonon scattering and randomly sampled four-phonon processes, after a fit of force constants to given forces (8 atoms, 1,210 three-phonon q-points): 2.2 min on 16 vCPUs (AMD EPYC).", "Together these used 4.9 vCPU-hours."]}}